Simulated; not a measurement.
{"formula": "Cu2MgSiTe3S", "space_group": "Cm", "property": "point defect", "of": {"defect": "Te vacancy", "site": ["Te", "2a", 0.6314, 0, 0.2041]}, "method": {"name": "HSE06 supercell at one k-point, with the atoms held where r²SCAN+rVV10 left them after a search in PBEsol, and corrected for its size", "program": "VASP 6.6.1, with our DFT code for the band gap and the permittivities, and pydefect 0.10.1 for the correction", "known_error": "Seven anion vacancies' levels were 0.5 eV from measured ones on average."}, "notes": ["Only the nearest neighbours are listed, so longer bonds may be left out.", "The remaining notes are on the crystal's structure and ground state.", "r²SCAN+rVV10 puts Cu's and Ag's filled d levels too high, so such a compound's gap is typically 0.6 to 1.1 eV too narrow, and can close."], "caution": "Some of these results are doubtful; see the notes after them.", "values": {"host_band_gap_eV": 1.72, "stable_charges": [2, 1, 0], "further_charges_may_be_stable": true, "transition_levels": [{"charges": "+2/+1", "above_valence_band_eV": 0.18, "below_conduction_band_eV": 1.54}, {"charges": "+1/0", "above_valence_band_eV": 0.27, "below_conduction_band_eV": 1.45}]}, "structure": {"cell": {"a": 8.384, "b": 8.391, "c": 6.968, "beta": 125.8}, "sites": [["Cu", "4b", 0, 0.225, 0], ["Mg", "2a", 0.4545, 0, 0.4455], ["Si", "2a", 0.0048, 0, 0.4664], ["Te", "2a", 0.6314, 0, 0.2041], ["Te", "4b", 0.1253, 0.2365, 0.7413], ["S", "2a", 0.0916, 0, 0.2256]], "relaxed_in": "r²SCAN+rVV10", "starting_structure": "a calculated one from the Open Quantum Materials Database"}, "ground_state": {"method": "r²SCAN+rVV10", "program": "our DFT code", "energy_above_hull_meV_per_atom": 87, "magnetic_order": "none"}, "notes_on_the_results": {"notes": ["Charges from +2 to 0 were calculated, in a supercell of 48 atoms whose images lie 10.9 Å apart. There, at one mean-value k-point, away from Γ, VASP relaxed eight defect structures with PBEsol, and then, with r²SCAN+rVV10, the best at each charge that the defect held. A relaxation stops, often at its first step in the second functional, once it is predicted to gain under 4 meV more in the first or 8 meV in the second, and that gain is counted. One that runs out of steps may have up to 50 meV left. The size correction (after Kumagai and Oba) uses a static permittivity of 9.8 to 10.7 by axis. Of two sites it is on the one that is lowest at a charge of +2, by 0.04 eV in PBEsol. Its other charges were started only there, and on another site its levels may differ.", "VASP then ran HSE06 on three of the defect's structures and on the perfect cell, with the atoms held. Those are the states that were stable in r²SCAN or might become so, and the hybrid hasn't tested any other charge. The valence-band top is the perfect cell's highest level, moved by r²SCAN's step from its k-point to the true top, and the gap of 1.7 eV is HSE06's by our DFT code. These values leave out spin–orbit coupling, which narrows the ground state's gap by 0.08 eV.", "As the Fermi level rises through the gap, the defect's charge seems to go from +2 to +1, then 0. (+2/+1) lies 0.18 eV above the valence-band top and 1.54 eV below the conduction-band bottom. (+1/0) lies 0.27 eV above the valence-band top and 1.45 eV below the conduction-band bottom. No negative state was found to be stable in the gap.", "Counting from the valence-band top, the study from r²SCAN+rVV10's energies, in the same gap, has (+2/0) at 0.21 eV.", "At a charge of +2, its nearest Si (at first 2.54 Å away) moves about 0.7 Å outwards, its 2 nearest Cu (at first 2.59 Å away) move about 0.65 Å outwards, and its nearest Mg (at first 2.82 Å away) moves about 0.7 Å outwards. At a charge of +1, with one unpaired electron and 36% of the atoms' spin on one Si, one Mg atom nearby moves 1.7 Å away from the site, and then has 1 S at 2.48 Å, 4 Te at 2.77 to 3.35 Å, 2 Cu at 2.96 Å and 1 Si at 2.99 Å. At a charge of 0, its nearest Si (at first 2.54 Å away) moves about 0.45 Å inwards, its 2 nearest Cu (at first 2.59 Å away) move about 0.6 Å outwards, and its nearest Mg (at first 2.82 Å away) moves about 0.3 Å outwards.", "No run was made at a negative charge, since the search stops where PBEsol shows no level of the defect's own for more electrons, so such a state isn't ruled out. That near the valence-band top, and at so high a charge, (+2/+1) may not lie in the gap at all, given the error of the correction for the cell's size.", "The study in r²SCAN has these doubts, which the hybrid hasn't tested. A separate search, for the crystal's doping limits, found this defect lower, with a formation energy at the valence-band top of 3.89 eV at a charge of −1 and 5.07 eV at −2, though perhaps on another site. So a stable charge or a level may be missing or wrong here.", "The charge +1 is stable by only 0.05 eV, which is within this method's error, so it may not be stable at all."]}, "run_times": {"this_property": ["Our DFT code, r²SCAN single point, 2 runs (8 atoms): 10 s (60 k-points) and 24 s (200 k-points) on 4 vCPUs (AMD EPYC).", "Our DFT code, r²SCAN single point with band energies, 2 runs (8 atoms, 60 k-points): 10 s (bands at 21 k-points) and 30 s (bands at 106 k-points) on 4 vCPUs (AMD EPYC).", "Our DFT code, HSE06 single point with band energies (8 atoms, 75 k-points, bands at 5 k-points): 2.0 min on 16 vCPUs (AMD EPYC).", "Our DFT code, r²SCAN single point with band energies (8 atoms, 100 k-points, bands at 4 k-points): 13 s on 4 vCPUs (AMD EPYC).", "Our DFT code, r²SCAN DFPT Γ-point phonons, permittivity and Born charges with their ground state (8 atoms, 120 k-points, further k-points of its own for the field's response): 71 s on 16 vCPUs (AMD EPYC).", "pydefect, finite-size charge corrections, 9 runs: 2 to 3 s each on 4 vCPUs (AMD EPYC), summing to 20 s.", "Its runs, timed or not, include those on the perfect crystal, and the semilocal search for the defect's structures."]}}